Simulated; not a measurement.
{"series": "Ions by the loss of NEtMe from MMe(NEtMe), in the gas", "what_changes": "the central atom, M", "about": "These values are gathered from the members' own records, and the series may have further members that aren't given here. A pair of members is compared in the methods that have both. The methods disagree on it if two put it in opposite orders, each by more than any stated margin, and it's otherwise too close to tell if one is within that margin. Signs are counted likewise. A percentage is null where the mean size is within the margin. Agreement between methods doesn't show that they're right.", "quantities": [{"quantity": "the threshold at 0 K of dissociative attachment, with the electron on what is lost, in eV", "methods_and_checks": ["A threshold is the least energy that an electron has to bring for the parts at rest, with no barrier or resonance calculated, and a negative one means that the step gives out energy. Single points in PySCF, in a triple-zeta basis with diffuse functions (quadruple zeta for CCSD(T)), on ωB97X-D3(BJ) structures, with a shared spin–orbit shift and, unless the value is vertical, zero-point energy. A member may never have been made. Each ion has the lowest form that any start reached. Other isomers weren't searched for, and may lie lower. Thresholds of attachment aren't checked against measurements."], "members": [{"member": "e⁻ + ZnMe(NEtMe) → ZnMe + NEtMe⁻", "ωB97M-V": 2.43, "PBE0-D3(BJ)": 2.35, "r²SCAN-D4": 2.3, "B2GP-PLYP-D3(BJ)": 2.45, "CCSD(T)": 2.63}, {"member": "e⁻ + BMe(NEtMe) → BMe + NEtMe⁻", "ωB97M-V": 3.42, "PBE0-D3(BJ)": 3.81, "r²SCAN-D4": 3.8, "B2GP-PLYP-D3(BJ)": 3.62, "CCSD(T)": 3.41}, {"member": "e⁻ + AlMe(NEtMe) → AlMe + NEtMe⁻", "ωB97M-V": 1.61, "PBE0-D3(BJ)": 1.88, "r²SCAN-D4": 1.96, "B2GP-PLYP-D3(BJ)": 1.84, "CCSD(T)": 1.75}, {"member": "e⁻ + InMe(NEtMe) → InMe + NEtMe⁻", "ωB97M-V": 0.46, "PBE0-D3(BJ)": 0.53, "r²SCAN-D4": 0.56, "B2GP-PLYP-D3(BJ)": 0.5, "CCSD(T)": 0.46}], "agreement": {"margin": 0.05, "all methods": {"on_each_member's_sign": {"agree": 4, "disagree": 0}, "on_each_pair's_order": {"agree": 6, "disagree": 0}}, "PBE0-D3(BJ) against ωB97M-V": {"on_each_member's_sign": {"agree": 4, "disagree": 0}, "on_each_pair's_order": {"agree": 6, "disagree": 0}, "mean_difference": 0.162, "mean_absolute_difference_as_percent_of_the_mean_size": 10.2, "mean_absolute_difference_in_changes_between_members_as_percent_of_their_mean_size": 16.6}, "r²SCAN-D4 against ωB97M-V": {"on_each_member's_sign": {"agree": 4, "disagree": 0}, "on_each_pair's_order": {"agree": 6, "disagree": 0}, "mean_difference": 0.175, "mean_absolute_difference_as_percent_of_the_mean_size": 12.1, "mean_absolute_difference_in_changes_between_members_as_percent_of_their_mean_size": 18.4}, "B2GP-PLYP-D3(BJ) against ωB97M-V": {"on_each_member's_sign": {"agree": 4, "disagree": 0}, "on_each_pair's_order": {"agree": 6, "disagree": 0}, "mean_difference": 0.123, "mean_absolute_difference_as_percent_of_the_mean_size": 6.2, "mean_absolute_difference_in_changes_between_members_as_percent_of_their_mean_size": 8.1}, "CCSD(T) against ωB97M-V": {"on_each_member's_sign": {"agree": 4, "disagree": 0}, "on_each_pair's_order": {"agree": 6, "disagree": 0}, "mean_difference": 0.0825, "mean_absolute_difference_as_percent_of_the_mean_size": 4.4, "mean_absolute_difference_in_changes_between_members_as_percent_of_their_mean_size": 7.9}}}, {"quantity": "the threshold at 0 K of dissociative ionisation, in eV", "methods_and_checks": ["A threshold is the least energy that an electron has to bring for the parts at rest, with no barrier or resonance calculated, and a negative one means that the step gives out energy. Single points in PySCF, in a triple-zeta basis with diffuse functions (quadruple zeta for CCSD(T)), on ωB97X-D3(BJ) structures, with a shared spin–orbit shift and, unless the value is vertical, zero-point energy. A member may never have been made. Each ion has the lowest form that any start reached. Other isomers weren't searched for, and may lie lower. The check that follows covers only the members that are marked as within it. On 16 measured thresholds of dissociative ionisation (of halomethanes, three hydrides and three carbonyls), ωB97M-V is off by a mean of 0.25 eV (2.1%), which passes the limit of 3% that was set beforehand, as do its trends."], "members": [{"member": "e⁻ + ZnMe(NEtMe) → ZnMe⁺ + NEtMe + 2 e⁻", "ωB97M-V": 10.24, "PBE0-D3(BJ)": 10.15, "r²SCAN-D4": 10.25, "B2GP-PLYP-D3(BJ)": 10.26, "CCSD(T)": 10.49}, {"member": "e⁻ + BMe(NEtMe) → BMe⁺ + NEtMe + 2 e⁻", "ωB97M-V": 12.78, "PBE0-D3(BJ)": 12.83, "r²SCAN-D4": 12.65, "B2GP-PLYP-D3(BJ)": 12.8, "CCSD(T)": 12.9}, {"member": "e⁻ + AlMe(NEtMe) → AlMe⁺ + NEtMe + 2 e⁻", "ωB97M-V": 9.91, "PBE0-D3(BJ)": 10.02, "r²SCAN-D4": 10.02, "B2GP-PLYP-D3(BJ)": 10.08, "CCSD(T)": 10.22}, {"member": "e⁻ + InMe(NEtMe) → InMe⁺ + NEtMe + 2 e⁻", "ωB97M-V": 8.43, "PBE0-D3(BJ)": 8.31, "r²SCAN-D4": 8.32, "B2GP-PLYP-D3(BJ)": 8.39, "CCSD(T)": 8.51}], "agreement": {"margin": 0.05, "all methods": {"on_each_member's_sign": {"agree": 4, "disagree": 0}, "on_each_pair's_order": {"agree": 6, "disagree": 0}}, "PBE0-D3(BJ) against ωB97M-V": {"on_each_member's_sign": {"agree": 4, "disagree": 0}, "on_each_pair's_order": {"agree": 6, "disagree": 0}, "mean_difference": -0.0125, "mean_absolute_difference_as_percent_of_the_mean_size": 0.9, "mean_absolute_difference_in_changes_between_members_as_percent_of_their_mean_size": 6.2}, "r²SCAN-D4 against ωB97M-V": {"on_each_member's_sign": {"agree": 4, "disagree": 0}, "on_each_pair's_order": {"agree": 6, "disagree": 0}, "mean_difference": -0.03, "mean_absolute_difference_as_percent_of_the_mean_size": 0.9, "mean_absolute_difference_in_changes_between_members_as_percent_of_their_mean_size": 6.3}, "B2GP-PLYP-D3(BJ) against ωB97M-V": {"on_each_member's_sign": {"agree": 4, "disagree": 0}, "on_each_pair's_order": {"agree": 6, "disagree": 0}, "mean_difference": 0.0425, "mean_absolute_difference_as_percent_of_the_mean_size": 0.6, "mean_absolute_difference_in_changes_between_members_as_percent_of_their_mean_size": 4.7}, "CCSD(T) against ωB97M-V": {"on_each_member's_sign": {"agree": 4, "disagree": 0}, "on_each_pair's_order": {"agree": 6, "disagree": 0}, "mean_difference": 0.19, "mean_absolute_difference_as_percent_of_the_mean_size": 1.8, "mean_absolute_difference_in_changes_between_members_as_percent_of_their_mean_size": 6.1}}}, {"quantity": "the threshold at 0 K of dissociative attachment, with the electron on what remains, in eV", "methods_and_checks": ["A threshold is the least energy that an electron has to bring for the parts at rest, with no barrier or resonance calculated, and a negative one means that the step gives out energy. Single points in PySCF, in a triple-zeta basis with diffuse functions (quadruple zeta for CCSD(T)), on ωB97X-D3(BJ) structures, with a shared spin–orbit shift and, unless the value is vertical, zero-point energy. A member may never have been made. Each ion has the lowest form that any start reached. Other isomers weren't searched for, and may lie lower. Thresholds of attachment aren't checked against measurements."], "members": [{"member": "e⁻ + ZnMe(NEtMe) → ZnMe⁻ + NEtMe", "ωB97M-V": 2.18, "PBE0-D3(BJ)": 2.1, "r²SCAN-D4": 2.08, "B2GP-PLYP-D3(BJ)": 2.26, "CCSD(T)": 2.4}, {"member": "e⁻ + InMe(NEtMe) → InMe⁻ + NEtMe", "ωB97M-V": 0.92, "PBE0-D3(BJ)": 0.8, "r²SCAN-D4": 0.77, "B2GP-PLYP-D3(BJ)": 0.96, "CCSD(T)": 0.94}], "agreement": {"margin": 0.05, "all methods": {"on_each_member's_sign": {"agree": 2, "disagree": 0}, "on_each_pair's_order": {"agree": 1, "disagree": 0}}, "PBE0-D3(BJ) against ωB97M-V": {"on_each_member's_sign": {"agree": 2, "disagree": 0}, "on_each_pair's_order": {"agree": 1, "disagree": 0}, "mean_difference": -0.1, "mean_absolute_difference_as_percent_of_the_mean_size": 6.5, "mean_absolute_difference_in_changes_between_members_as_percent_of_their_mean_size": 3.2}, "r²SCAN-D4 against ωB97M-V": {"on_each_member's_sign": {"agree": 2, "disagree": 0}, "on_each_pair's_order": {"agree": 1, "disagree": 0}, "mean_difference": -0.125, "mean_absolute_difference_as_percent_of_the_mean_size": 8.1, "mean_absolute_difference_in_changes_between_members_as_percent_of_their_mean_size": 4.0}, "B2GP-PLYP-D3(BJ) against ωB97M-V": {"on_each_member's_sign": {"agree": 2, "disagree": 0}, "on_each_pair's_order": {"agree": 1, "disagree": 0}, "mean_difference": 0.06, "mean_absolute_difference_as_percent_of_the_mean_size": 3.9, "mean_absolute_difference_in_changes_between_members_as_percent_of_their_mean_size": 3.2}, "CCSD(T) against ωB97M-V": {"on_each_member's_sign": {"agree": 2, "disagree": 0}, "on_each_pair's_order": {"agree": 1, "disagree": 0}, "mean_difference": 0.12, "mean_absolute_difference_as_percent_of_the_mean_size": 7.7, "mean_absolute_difference_in_changes_between_members_as_percent_of_their_mean_size": 15.9}}}]}